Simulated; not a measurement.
{"formula": "Na2Li2OsO6", "space_group": "P-31m", "property": "orbital make-up of the electronic states", "method": {"name": "r²SCAN, with Löwdin's projections of the states", "program": "our DFT code", "known_error": "In our tests on 61 crystals, our DFT code and VASP agreed within 0.05 eV on a centre and 1 point on a share nine times in ten, but another choice of orbitals often changes a share by 10 to 60% of itself, and typically moves a centre by 0.1 eV, or by 0.3 for an early metal's d and 0.7 for a metal's p."}, "notes": ["Our DFT code projects the states on free atoms' orbitals, made orthogonal by Löwdin's method, and our own script averages over energy, so counts and shares are approximate.", "A shell's centre is the mean energy of the middle 80% of its filled states, over all its element's atoms, and its marks are the means around their 10% and 90% points. Its count includes its share of the bonds, so a formally empty shell has one too.", "What a shell has below the lowest energy that is counted, as in the 2s bands of N, O and F, is left out, so its count can be short.", "Energies are from the valence-band top, and states are counted down to −12 eV. A shell may have gaps between its marks, so its centre is a mean and needn't be a level. Weight in a distant band can pull a mark far out, and the centre too.", "The shares of the highest filled and the lowest empty state are means over any states that are degenerate with them. Those within 0.3 eV can differ, since a flatter band nearby can outweigh that state.", "The rest of the states lies in shells that aren't named, such as most elements' outer s, or in no orbital, as between the atoms. Most metals' empty p shells aren't projected on, so their neighbours' counts and shares take in part of that weight.", "These states are calculated without spin–orbit coupling, which would split Os 5d.", "The remaining notes are on the crystal's structure and ground state.", "The gap in r²SCAN is typically 20 to 30% too narrow, by our tests."], "values": {"filled_shells": {"Os 5d": {"electrons_per_atom": 4.6, "centre_eV": -5.43, "lower_mark_eV": -5.8, "upper_mark_eV": -4.8}, "O 2p": {"electrons_per_atom": 4.9, "centre_eV": -1.93, "lower_mark_eV": -5.4, "upper_mark_eV": -0.2}}, "shares_within_0.3_eV_of_the_valence_band_top_percent": {"O 2p": 98, "the rest": 1}, "shares_within_0.3_eV_of_the_conduction_band_bottom_percent": {"O 2p": 49, "Os 5d": 45, "the rest": 6}, "shares_of_the_highest_filled_state_percent": {"O 2p": 99, "the rest": 1}, "shares_of_the_lowest_empty_state_percent": {"Os 5d": 48, "O 2p": 43, "the rest": 9}}, "structure": {"cell": {"a": 5.036, "c": 5.302}, "sites": [["Na", "2c", "1/3", "2/3", 0], ["Li", "2d", "1/3", "2/3", 0.5], ["Os", "1b", 0, 0, 0.5], ["O", "6k", 0.3024, 0, 0.3014]], "relaxed_in": "r²SCAN", "starting_structure": "a calculated one from the Alexandria database"}, "ground_state": {"method": "r²SCAN", "program": "our DFT code", "energy_above_hull_meV_per_atom": 11, "magnetic_order": "none"}, "run_times": {"this_property": ["Our DFT code, r²SCAN single point with density of states (11 atoms, 180 k-points, 1,859-point k-mesh for the density of states): 4 s on 16 vCPUs (AMD EPYC)."]}}